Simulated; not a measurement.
{"formula": "BaAg2O4", "space_group": "I4_1/a", "property": "electric field gradients and quadrupole couplings", "method": {"name": "r²SCAN", "program": "dft", "known_error": "In our tests on 74 crystals, 83 quadrupole couplings of various elements lay typically 10% from the measured ones, and within 25% four times in five, though small ones can be far off."}, "notes": ["The gradients are for atoms at rest. Vzz is the tensor's principal value of largest size. A coupling is the size of eQVzz/h, for the isotope's tabulated quadrupole moment Q (Stone, IAEA, INDC(NDS)-0833, 2021).", "The remaining notes are on the crystal's structure and ground state.", "In our tests on oxides and fluorides of Cu or Ag that is beyond divalent, the gap in r²SCAN was typically 45 to 65% narrower than HSE06's, which may itself be too wide."], "caution": "Some of these results are doubtful; see the notes after them.", "values": {"sites": {"Ag": {"Vzz_1e21_V_per_m2": 2.69, "asymmetry": 0.83}, "Ba": {"Vzz_1e21_V_per_m2": 2.3, "asymmetry": 0.0, "isotope": "137Ba", "quadrupole_coupling_size_MHz": 13.1, "highest_NQR_line_MHz": 6.55}, "O": {"Vzz_1e21_V_per_m2": -13.6, "asymmetry": 0.78, "Vzz_axis": "at 89° to its shortest bond (to Ag)", "isotope": "17O", "quadrupole_coupling_size_MHz": 8.44, "highest_NQR_line_MHz": 2.31}}}, "structure": {"origin_choice": 2, "cell": {"a": 6.41, "c": 10.29}, "sites": [["Ag", "8c", 0, 0, 0], ["Ba", "4b", 0, 0.25, 0.625], ["O", "16f", 0.1413, 0.0159, 0.8267]], "relaxed_in": "r²SCAN", "starting_structure": "a calculated one from the Open Quantum Materials Database"}, "ground_state": {"method": "r²SCAN", "program": "dft", "energy_above_hull_meV_per_atom": 0, "magnetic_order": "none"}, "notes_on_the_results": {"notes": ["By Löwdin's projections, O's p orbital along the axis of Vzz holds 1.86 electrons, and the two across it 1.54 each on average. These counts move charge from anions to cations, so they compare only between sites with like neighbours, and to about 0.03 electron. In our tests such counts followed large changes of a gradient, but not always those of about 10%.", "Where the asymmetry is near 1, Vzz's sign and axis say little."]}, "run_times": {"this_property": ["r²SCAN single point with electric field gradients (14 atoms, 200 k-points): 10 s on 4 vCPUs (AMD EPYC).", "r²SCAN single point (14 atoms, 200 k-points): 14 s on 4 vCPUs (AMD EPYC).", "Together these used 96 vCPU-seconds."]}}